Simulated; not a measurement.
{"formula": "Ac2MgRuO6", "space_group": "Fm-3m", "property": "refractive index and optical absorption", "method": {"name": "r²SCAN by independent particles, moved to HSE06's gap, without excitons, local fields, phonons or spin–orbit coupling", "program": "dft", "known_error": "We have no test on magnets, and in our tests on 54 other crystals with direct gaps over 1.2 eV, it missed the refractive index measured below the gap by 3% on average."}, "notes": ["Spin–orbit coupling, which is left out, may change the gap and this spectrum.", "The onsets share the error of HSE06's gap. In our one test on a magnet of a 4d or 5d metal HSE06's gap was about 2 eV wider than the measured one, and in 44 magnetic insulators of 3d metals it missed by 0.7 eV on average.", "Coordinates of k are in the reciprocal axes of the conventional cell.", "The remaining notes are on the crystal's structure and ground state.", "The magnetic orders were compared without spin–orbit coupling, which is strong on Ru, and can change which is lowest.", "r²SCAN can choose the wrong magnetic order, or give one to a crystal that really has none."], "caution": "Some of these results are doubtful; see the notes after them.", "structure": {"cell": {"a": 7.978}, "sites": [["Mg", "4a", 0, 0, 0], ["Ac", "8c", 0.25, 0.25, 0.25], ["Ru", "4b", 0.5, 0.5, 0.5], ["O", "24e", 0.2522, 0, 0]], "relaxed_in": "r²SCAN", "starting_structure": "a calculated one from the Alexandria database"}, "values": {"refractive_index_at_long_wavelengths": 2.62, "electronic_permittivity": 6.86, "refractive_index_at_589_nm": 1.63, "abbe_number": null, "onset_of_direct_absorption_at_1_per_μm_eV": 1.92, "onset_above_band_gap_eV": 0.28, "onset_of_direct_absorption_at_10_per_μm_eV": 1.92, "direct_absorption_at_589_nm_per_μm": 82, "efficiency_of_an_ideal_solar_cell_0.5_μm_thick_by_direct_absorption_percent": 13.2}, "ground_state": {"method": "r²SCAN", "program": "dft", "energy_above_hull_meV_per_atom": 0, "magnetic_order": "ferromagnetic"}, "notes_on_the_results": {"notes": ["Every transition is moved up by 1.49 eV, which makes the least direct gap 1.92 eV, as in HSE06. The band gap in HSE06 is 1.65 eV, and without phonons nothing is absorbed between the two.", "The transition across r²SCAN's least direct gap, at a point near k = (0.96, 0.5, 0.04), is weak: its Kane energy 2|p|²/m is 0.33 eV, as a mean over polarisations. No transition at that point up to 3.0 eV higher has a mean Kane energy of 1 eV. But absorption is strong just above that gap, so the transition across the least direct gap doesn't describe the edge.", "Up to 9 eV, the mean ε₂, smoothed by 0.1 eV, has peaks of 23 at 2.0 eV, 2.0 at 4.5 eV, 3.0 at 5.3 eV and 5.9 at 7.9 eV.", "Light of 589 nm lies above the direct gap, so the index there is the real part of a complex one, which we haven't tested and which can change fast with the wavelength. The mean index doesn't rise from 656 nm to 486, where it is 5.97 and 0.96, so it has no Abbe number.", "Sunlight (AM1.5G) offers 24.1 mA/cm² above the band gap of 1.65 eV, of which a film 500 nm thick on a mirror, with no reflection at its front, absorbs 10.8 by direct transitions. With only the radiative loss of a perfect absorber with that gap, a film's efficiency would be 13.2%. That is as uncertain as the absorption near the edge.", "The shift exceeds the gap that it corrects, so the strength of the absorption near the edge is uncertain. Where that absorption is strong, the index is uncertain too, even at long wavelengths. In a magnet one shift for all transitions is crude, and those within an ion's own shell, which colour many such crystals, are missing. Its magnetic order, with its orbitals, has less symmetry than the given structure, and so adds to any difference between polarisations. Domains, or warmth, would average that part out.", "The order of its spins splits polarisations that the given structure makes alike, so the spread of the onsets is unsure, and the birefringence may owe something to that order.", "HSE06 can hold up moments and open a false gap in a compound of a 4d or 5d metal that is really a metal, as many ruthenates and molybdates are.", "The remaining notes are on the crystal's structure and ground state.", "A distortion to a lower symmetry strains the crystal by up to 1.1% and shifts atoms by up to 0.02 Å, which is averaged out in the structure that is given.", "Without a U, the gap in r²SCAN of a compound with moments on an open d shell can be several times too narrow."]}, "run_times": {"this_property": ["HSE06 single point with band energies (10 atoms, 4×4×4 k-mesh, bands at 3 k-points, spin-polarised): 60 s on 16 vCPUs (Intel Xeon).", "r²SCAN single point with independent-particle optics, 2 runs (10 atoms, 7×7×7 k-mesh, spin-polarised): 57 s (1 k-point for the optics, 42 empty bands) and 16 min (58 empty bands, k·p interpolation between the k-points) on 4 vCPUs (Intel Xeon).", "Together these used 83 vCPU-minutes."]}}